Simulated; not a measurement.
{"formula": "Zr2Pd2AlSb", "space_group": "I-42d", "property": "refractive index and optical absorption", "method": {"name": "r²SCAN by independent particles, moved to HSE06's gap, without excitons, local fields, phonons or spin–orbit coupling", "program": "dft", "known_error": "In our tests on 54 crystals with direct gaps over 1.2 eV, it missed the refractive index measured below the gap by 3% on average, while Abbe numbers were about a quarter too high, and absorption near the edge was often only half the measured."}, "notes": ["If p, d or f levels of Sb form a band edge, spin–orbit coupling mixes them, which can brighten a weak or forbidden transition, though not one that parity forbids, and can shrink the spread between polarisations.", "The onsets share the error of HSE06's gap. In our tests on nine compounds of Pd, Pt or Ir without moments, none an oxide, fluoride or chloride, HSE06 missed the measured gap by 0.3 eV on average, either way.", "The remaining notes are on the crystal's structure and ground state.", "In an intermetallic compound, boride, carbide or silicide of a transition metal, the gap in r²SCAN can be too wide as well as too narrow."], "values": {"refractive_index_at_long_wavelengths": 4.33, "electronic_permittivity": 18.8, "refractive_index_at_589_nm": 5.15, "refractive_index_at_589_nm_by_polarisation": {"across c": 4.99, "along c": 5.46}, "birefringence_at_long_wavelengths": 0.028, "birefringence_at_589_nm": 0.468, "abbe_number": null, "onset_of_direct_absorption_at_1_per_μm_eV": 0.89, "onset_above_band_gap_eV": 0.08, "onset_of_direct_absorption_at_10_per_μm_eV": 1.47, "direct_absorption_at_589_nm_per_μm": 40, "efficiency_of_an_ideal_solar_cell_0.5_μm_thick_by_direct_absorption_percent": 24.6}, "structure": {"cell": {"a": 6.278, "c": 12.566}, "sites": [["Zr", "8c", 0, 0, 0.2456], ["Pd", "8d", 0.2413, 0.25, 0.125], ["Al", "4a", 0, 0, 0], ["Sb", "4b", 0, 0, 0.5]], "relaxed_in": "r²SCAN", "starting_structure": "a calculated one from the Open Quantum Materials Database"}, "ground_state": {"method": "r²SCAN", "program": "dft", "energy_above_hull_meV_per_atom": 18, "magnetic_order": "none"}, "notes_on_the_results": {"notes": ["Every transition is moved up by 0.12 eV, which makes the least direct gap 0.81 eV, as in HSE06. That is also its band gap.", "The transition across r²SCAN's least direct gap, at Γ, is weak: its Kane energy 2|p|²/m is 0.01 eV, as a mean over polarisations (0.02 across c and 0.00 along c). That is summed over the 3 transitions within about 0.03 eV of the lowest. The first transition at that point whose mean Kane energy is 1 eV or more lies 0.95 eV higher.", "Some polarisation reaches 1 per μm at 0.86 eV, and at 0.96 eV all of them do, a spread of 0.10 eV. By axis, it is first reached at 0.96 eV across c and 0.86 eV along c.", "Up to 8 eV, the mean ε₂, smoothed by 0.1 eV, has peaks of 24 at 2.3 eV and 11 at 5.5 eV.", "Light of 589 nm lies above the direct gap, so the index there is the real part of a complex one, which we haven't tested and which can change fast with the wavelength. The mean index doesn't rise from 656 nm to 486, where it is 5.04 and 4.24, so it has no Abbe number.", "Sunlight (AM1.5G) offers 53.8 mA/cm² above the band gap of 0.81 eV, of which a film 500 nm thick on a mirror, with no reflection at its front, absorbs 50.9. With only the radiative loss of a perfect absorber with that gap, a film's efficiency would be 24.6%."]}, "run_times": {"this_property": ["HSE06 single point with band energies (12 atoms, 75 k-points, bands at 7 k-points): 45 s on 16 vCPUs (AMD EPYC).", "r²SCAN single point with independent-particle optics (12 atoms, 147 k-points, 166 bands, k·p interpolation between the k-points): 92 s on 4 vCPUs (AMD EPYC).", "r²SCAN single point with independent-particle optics (12 atoms, 147 k-points, 1 k-point for the optics, 58 empty bands): 35 s on 4 vCPUs (AMD EPYC).", "Together these used 20 vCPU-minutes."]}}